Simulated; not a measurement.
{"material": "amorphous Si₂₇Ge₁₈Te₅₀Se₅", "family": "infrared chalcogenide glasses", "design": {"base": "Te", "second": "Se", "second_percent": 5, "third": "Ge", "third_percent": 18, "fourth": "Si", "fourth_percent": 27}, "nominal_atomic_percent": {"Ge": 18.0, "Se": 5.0, "Si": 27.0, "Te": 50.0}, "method": "One cell of this glass, which learned potentials quenched from the melt and DFT then relaxed. One cell's values scatter about the glass's. The melts were cooled under a load, which was chosen to bring six trial glasses near their measured densities. So fast a quench leaves more disorder than a real glass has, and the composition may really crystallise or unmix. VASP then calculated the cells in r²SCAN+rVV10 at one k-point, without spin. A cell counts as relaxed if no force is over 0.15 eV/Å. A learned potential proposes how the ions follow a strain or a field, and directions in which it slides are pinned. That can leave one cell's modulus a fifth too high. The moduli are Voigt's averages, an upper bound. Neighbours are counted within 0.4 Å of the sum of their covalent radii but not across four-membered rings, and their means are over the atoms. The mean bond length averages each kind of bond's median. The formation energy is from the elements' crystals and molecules, whose runs had their own cutoff and k-meshes, with no correction. The electrons' responses are plain r²SCAN's. The spectrum is of independent electrons on a finer mesh, with the empty bands raised by HSE06's shift. Tauc's line is fitted where α is 100,000 to 400,000 per cm. The index is at 1550 nm, from that spectrum alone. The index leaves out the defects' absorption, below the Tauc gap or under 0.25 eV in r²SCAN. A nearly gapless cell's index can be a fifth from the others'.", "check_against_measurements": {"summary": "Against measurements on chalcogenide films and glasses, this method's mean error, and its root-mean-square error in a change, were: density 3% low and 4% (32 cases, and 1 with no value); Young's modulus 14% low and 20% (32 cases); index 7% high and 11% (18 cases); dielectric constant κ 4% high and 24% (8 cases, and 2 with no value); Tauc gap 22% low and 29% (27 cases). Over amorphous materials of all sorts, they were 1% high and 2% for 50 bond lengths, and 1% high and 13% for 53 coordination numbers. Between like materials the Tauc gap did no better than predicting no change. There were too few cases to judge dielectric constant κ. No formation energy or thermal conductivity was compared.", "properties": {"density": {"bar": "met", "least_change_taken_as_resolved": "10%"}, "Young's modulus": {"bar": "missed, with an error in a change of 20%, against a bar of 13% and 44% for predicting no change", "least_change_taken_as_resolved": "22%"}, "refractive index": {"bar": "missed, with an error in a change of 11%, against a bar of 3.5% and 22% for predicting no change", "least_change_taken_as_resolved": "13%"}, "mean bond length": {"bar": "missed, with an error in a change of 2.7% among films, against a bar of 2% and 22% for predicting no change", "least_change_taken_as_resolved": "4%"}, "mean coordination number": {"bar": "missed, with an error in a change of 13% (15% among films), against a bar of 10% and 69% for predicting no change", "least_change_taken_as_resolved": "17%"}}, "failed": {"Tauc gap, between like materials": "an error in a change of 29%, against a bar of 9% and 24% for predicting no change"}}, "atoms_in_the_cell": {"Ge": 18, "Se": 5, "Si": 27, "Te": 50}, "density_g_per_cm3": 4.43, "youngs_modulus_gpa": 20.817, "mean_coordination": 2.92, "mean_bond_length_angstrom": 2.557, "formation_energy_ev_per_atom": 0.006, "bulk_modulus_gpa": 14.631, "shear_modulus_gpa": 8.242, "failures": [], "structure_from_the_learned_potential": {"cubic_cell_side_angstrom": 14.844, "positions_angstrom": {"Ge": [[11.343, 6.183, 6.604], [0.957, 7.312, 11.408], [13.47, 6.739, 14.588], [8.592, 0.869, 14.171], [5.216, 6.753, 9.462], [1.929, 7.275, 7.398], [11.906, 3.685, 6.627], [4.239, 9.902, 6.788], [6.099, 7.389, 13.047], [7.67, 11.513, 7.843], [14.205, 10.486, 9.629], [5.228, 8.709, 2.903], [13.19, 1.894, 7.967], [7.404, 0.378, 7.749], [12.431, 6.459, 4.449], [2.783, 12.098, 8.078], [4.782, 13.817, 2.599], [8.244, 13.503, 11.022]], "Se": [[9.765, 13.62, 13.874], [6.664, 11.61, 12.939], [1.011, 12.08, 6.326], [7.954, 11.597, 1.694], [13.327, 13.254, 0.447]], "Si": [[8.131, 0.546, 1.666], [4.002, 6.868, 14.143], [4.925, 1.13, 3.594], [13.637, 8.655, 11.14], [13.485, 9.892, 3.031], [8.289, 4.402, 6.898], [10.448, 13.578, 8.448], [1.289, 4.531, 14.396], [14.116, 12.956, 9.773], [6.732, 13.499, 1.336], [5.802, 13.462, 13.984], [10.914, 6.963, 2.612], [13.341, 1.111, 12.073], [0.462, 4.389, 6.353], [0.653, 2.319, 0.061], [6.729, 10.473, 0.117], [11.428, 14.546, 0.349], [14.147, 13.35, 2.623], [2.754, 13.828, 1.358], [6.685, 4.892, 10.121], [12.03, 1.606, 13.967], [11.319, 8.108, 8.036], [1.354, 12.276, 2.467], [4.466, 12.847, 4.743], [2.377, 11.762, 4.559], [1.676, 1.074, 1.818], [9.049, 6.386, 5.917]], "Te": [[9.682, 2.602, 5.777], [13.495, 4.013, 4.432], [4.361, 10.296, 0.898], [14.457, 8.011, 4.409], [5.818, 3.766, 6.829], [0.882, 2.11, 7.303], [5.415, 7.481, 6.96], [13.183, 9.18, 13.544], [14.368, 6.0, 8.008], [3.538, 4.527, 13.293], [14.387, 5.217, 12.581], [4.572, 0.233, 5.985], [9.986, 11.549, 9.817], [6.102, 13.315, 9.253], [12.744, 2.856, 10.347], [7.137, 5.031, 12.577], [13.209, 2.981, 0.826], [11.057, 5.83, 0.378], [9.969, 2.806, 13.193], [9.103, 13.319, 6.335], [2.384, 8.578, 13.24], [11.114, 9.447, 2.28], [12.582, 13.579, 11.662], [0.933, 1.155, 12.684], [10.443, 0.193, 2.629], [6.431, 0.76, 12.762], [4.299, 6.403, 1.743], [8.554, 6.474, 3.426], [5.589, 2.704, 9.379], [7.973, 8.344, 14.581], [12.874, 13.908, 7.658], [0.716, 6.22, 1.368], [14.833, 0.648, 3.677], [12.802, 12.029, 4.237], [2.942, 9.249, 4.458], [6.209, 11.125, 5.328], [0.586, 10.162, 1.362], [11.504, 7.476, 10.478], [1.88, 10.005, 9.565], [3.282, 13.472, 13.756], [7.066, 2.372, 3.036], [3.231, 2.789, 2.781], [9.044, 4.811, 9.274], [8.89, 8.541, 7.318], [12.959, 9.921, 7.404], [2.672, 5.909, 9.678], [1.478, 14.012, 9.703], [5.954, 8.785, 10.849], [9.522, 0.738, 9.633], [2.562, 5.338, 5.529]]}}, "structure_relaxed_by_dft": {"cubic_cell_side_angstrom": 14.909, "positions_angstrom": {"Ge": [[11.356, 6.309, 6.538], [0.941, 7.194, 11.504], [13.445, 6.615, 14.713], [8.637, 0.908, 14.232], [5.111, 6.827, 9.539], [1.676, 7.407, 7.402], [11.92, 3.888, 6.84], [4.248, 9.961, 6.84], [6.125, 7.419, 13.16], [7.618, 11.679, 7.9], [14.355, 10.439, 9.789], [5.189, 8.76, 2.904], [12.965, 1.671, 7.781], [7.633, 0.509, 7.682], [12.489, 6.543, 4.424], [2.841, 12.148, 8.2], [4.801, 13.921, 2.61], [8.244, 13.686, 10.986]], "Se": [[9.782, 13.675, 14.005], [6.78, 11.697, 13.026], [1.073, 12.081, 6.408], [7.95, 11.662, 1.758], [13.373, 13.314, 0.464]], "Si": [[8.184, 0.575, 1.671], [4.004, 6.88, 14.237], [4.948, 1.169, 3.602], [13.747, 8.551, 11.219], [13.607, 9.95, 2.934], [8.291, 4.629, 6.924], [10.554, 13.519, 8.487], [1.343, 4.492, 14.464], [14.178, 12.898, 9.884], [6.772, 13.587, 1.362], [5.854, 13.53, 14.072], [10.952, 7.029, 2.608], [13.418, 1.085, 12.024], [0.385, 4.288, 6.404], [0.692, 2.274, 0.016], [6.783, 10.541, 0.126], [11.482, 14.623, 0.321], [14.208, 13.403, 2.63], [2.777, 13.887, 1.351], [6.627, 4.989, 10.181], [12.132, 1.563, 13.946], [11.456, 8.135, 8.069], [1.364, 12.356, 2.485], [4.482, 12.933, 4.755], [2.384, 11.85, 4.591], [1.695, 1.061, 1.795], [9.059, 6.665, 5.995]], "Te": [[9.683, 2.794, 5.901], [13.444, 4.056, 4.512], [4.391, 10.297, 0.835], [14.562, 8.043, 4.287], [5.806, 3.946, 6.901], [0.717, 1.97, 7.246], [5.456, 7.564, 7.043], [13.159, 9.04, 13.627], [14.376, 5.875, 8.125], [3.603, 4.536, 13.358], [14.448, 5.133, 12.689], [4.611, 0.258, 5.984], [9.895, 11.572, 9.913], [6.111, 13.613, 9.224], [12.9, 2.779, 10.255], [7.178, 5.071, 12.64], [13.307, 2.908, 0.791], [10.998, 5.656, 0.518], [10.072, 2.743, 13.108], [9.182, 13.37, 6.351], [2.381, 8.55, 13.253], [11.344, 9.433, 1.935], [12.646, 13.596, 11.748], [0.957, 1.13, 12.688], [10.53, 0.357, 2.595], [6.439, 0.774, 12.863], [4.122, 6.465, 1.817], [8.578, 6.77, 3.504], [5.683, 2.745, 9.389], [8.036, 8.406, 14.65], [12.986, 13.6, 7.738], [0.756, 6.203, 1.354], [0.041, 0.632, 3.682], [12.936, 12.006, 4.258], [2.965, 9.331, 4.48], [6.209, 11.195, 5.346], [0.642, 10.281, 1.278], [11.603, 7.428, 10.508], [1.991, 10.07, 9.771], [3.327, 13.474, 13.83], [7.128, 2.369, 3.081], [3.23, 2.805, 2.76], [8.988, 4.976, 9.323], [9.039, 8.793, 7.44], [13.332, 9.71, 7.486], [2.515, 5.941, 9.62], [1.457, 14.015, 9.79], [5.917, 8.821, 10.966], [9.694, 0.735, 9.585], [2.428, 5.441, 5.61]]}}, "run_times": ["melt and quench on a learned NEP in LAMMPS, and an anneal on PET-MAD-S 1.6, 6 runs (100 atoms): 1,025 to 1,046 s each on 4 vCPUs (AMD EPYC).", "r²SCAN+rVV10 relaxation in VASP, 6 runs (100 atoms): 595 to 2,106 s each on 16 vCPUs (AMD EPYC, Intel Xeon).", "r²SCAN response to a field in VASP, 4 runs (100 atoms): 2,416 to 3,603 s each on 16 vCPUs (AMD EPYC).", "r²SCAN+rVV10 force constants in VASP, 4 runs (100 atoms): 618 to 1,037 s each on 16 vCPUs (AMD EPYC, Intel Xeon).", "r²SCAN+rVV10 elastic constants in VASP, 6 runs (100 atoms): 942 to 1,336 s each on 16 vCPUs (AMD EPYC, Intel Xeon).", "HSE06 levels in VASP, 4 runs (100 atoms): 178 to 449 s each on 16 vCPUs (AMD EPYC, Intel Xeon).", "r²SCAN optical spectrum in VASP, 4 runs (100 atoms): 493 to 838 s each on 16 vCPUs (AMD EPYC)."]}